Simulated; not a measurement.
{"formula": "CuRh2S4", "space_group": "Fd-3m", "property": "relaxed structure and ground state", "method": {"name": "AM05", "program": "VASP 6.6.1", "in_general": "The crystal is relaxed with density functional theory in VASP, a plane-wave PAW code, using AM05, a GGA functional, with spin. DFT starts from a learned potential's guess (PET-MAD or PET-OMat) where that lies near the starting structure, and from the starting structure too where the guess goes far. A few collinear magnetic orders are tried wherever a moment survives, and the relaxation keeps the starting symmetry unless such an order lowers it. All this is at 0 K, for perfectly ordered crystals, without zero-point energy, spin–orbit coupling, a Hubbard U or long-range dispersion forces. VASP gives the energies, forces and stresses, and our own optimiser moves the atoms and the cell, with the stress corrected for the finite cutoff."}, "structure": {"origin_choice": 2, "cell": {"a": 9.725}, "sites": [["Cu", "8a", 0.125, 0.125, 0.125], ["Rh", "16d", 0.5, 0.5, 0.5], ["S", "32e", 0.2593, 0.2593, 0.2593]], "relaxed_in": "AM05", "starting_structure": "a measured one from the Crystallography Open Database", "before_relaxation": {"space_group": "Fd-3m", "origin_choice": 2, "cell": {"a": 9.791}, "sites": [["Cu", "8a", 0.125, 0.125, 0.125], ["Rh", "16d", 0.5, 0.5, 0.5], ["S", "32e", 0.259, 0.259, 0.259]]}}, "values": {"volume_Å3_per_atom": 16.42, "density_g_per_cm3": 5.74, "band_gap_eV": 0.0, "magnetic_order": "none"}, "measured": ["Measured at an unlisted temperature: a = 9.791 Å (Riedel et al., Journal of Solid State Chemistry, 1981; COD 9012150). The relaxed volume is 2.0% smaller. In the measured cell, the relaxed fractional coordinates put every atom within 0.01 Å of its measured place."], "notes_on_the_results": {"notes": ["Relaxed CuRh₂S₄: space group Fd-3m, 14 atoms in the primitive cell, 16.42 Å³ per atom, 5.74 g/cm³", "Neighbours: Cu has 4 S at 2.26 Å [CuS₄ tetrahedron]. Rh has 6 S at 2.34 Å [RhS₆ octahedron, angles 85 to 95°]. S has 1 Cu at 2.26 Å and 3 Rh at 2.34 Å. The shortest Rh–Rh distance is 3.44 Å.", "Elemental S couldn't be calculated in AM05, so there is no formation energy.", "Magnetism: no moments. No lower state came from starting with parallel spins.", "Band gap (AM05): none, so it is a metal. The density of states at the Fermi level, averaged over about 0.1 eV, is 0.70 per eV per atom."]}, "run_times": {"this_calculation": ["VASP, AM05 single point, 4 runs (14 atoms): from 28 s (5×5×5 k-mesh, light settings) to 61 s (5×5×5 k-mesh, spin-polarised, light settings) on 16 vCPUs (Intel Xeon), summing to 3.0 min.", "The learned potential PET-OMat, finite-difference Hessian to precondition DFT's relaxation (14 atoms): 9 s on 4 vCPUs (AMD EPYC).", "VASP, AM05 relaxation (14 atoms, 5×5×5 k-mesh, 4 steps): 92 s on 16 vCPUs (Intel Xeon).", "VASP, AM05 single point with band energies (14 atoms, 6×6×6 k-mesh, bands at 29 k-points): 80 s on 16 vCPUs (Intel Xeon).", "Together these used 95 vCPU-minutes."]}}